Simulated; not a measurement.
{"formula": "Gd2Mo3O12", "space_group": "P-42_1m", "property": "orbital make-up of the electronic states", "method": {"name": "r²SCAN, with Löwdin's projections of the states", "program": "our DFT code", "known_error": "In our tests on 61 crystals, our DFT code and VASP agreed within 0.05 eV on a centre and 1 point on a share nine times in ten, but another choice of orbitals often changes a share by 10 to 60% of itself, and typically moves a centre by 0.1 eV, or by 0.3 for an early metal's d and 0.7 for a metal's p."}, "notes": ["Our DFT code projects the states on free atoms' orbitals, made orthogonal by Löwdin's method, and our own script averages over energy, so counts and shares are approximate.", "A shell's centre is the mean energy of the middle 80% of its filled states, over all its element's atoms, and its marks are the means around their 10% and 90% points. Its count includes its share of the bonds, so a formally empty shell has one too.", "What a shell has below the lowest energy that is counted, as in the 2s bands of N, O and F, is left out, so its count can be short.", "r²SCAN puts Gd's filled 4f states about 3 eV too high, and its empty ones too low.", "Energies are from the valence-band top, and states are counted down to −12 eV. A shell may have gaps between its marks, so its centre is a mean and needn't be a level. Weight in a distant band can pull a mark far out, and the centre too.", "The shares of the highest filled and the lowest empty state are means over any states that are degenerate with them. Those within 0.3 eV can differ, since a flatter band nearby can outweigh that state.", "The rest of the states lies in shells that aren't named, such as most elements' outer s, or in no orbital, as between the atoms. Most metals' empty p shells aren't projected on, so their neighbours' counts and shares take in part of that weight.", "The d shell of Gd is wide enough to take in part of the neighbours' states, so its weight in the filled states can be too high.", "These states are calculated without spin–orbit coupling, which would split Gd 4f.", "The remaining notes are on the crystal's structure and ground state.", "A real form can lie above another if it is made at high pressure or temperature. DFT can also misrank two forms, as r²SCAN puts rutile above anatase, and hcp Co above bcc.", "In a wide-gap oxide of Ti, V, Nb, Ta, Mo or W, the gap in r²SCAN is typically 0 to 15% below the measured edge of absorption, by our tests.", "r²SCAN can choose the wrong magnetic order, or give one to a crystal that really has none."], "caution": "The crystal's structure or ground state is in some doubt; see the notes after the results.", "structure": {"cell": {"a": 7.436, "c": 10.67}, "sites": [["Gd", "4e", 0.1874, 0.6874, 0.2616], ["Mo", "2a", 0, 0, 0], ["Mo", "4e", 0.2075, 0.7075, 0.6445], ["O", "4e", 0.1952, 0.6952, 0.4807], ["O", "4e", 0.3725, 0.8725, 0.6899], ["O", "8f", 0.0021, 0.2255, 0.7038], ["O", "8f", 0.0404, 0.8113, 0.0958]], "relaxed_in": "r²SCAN", "starting_structure": "a calculated one from the Materials Project"}, "values": {"filled_shells": {"Gd 5d": {"electrons_per_atom": 1.1, "centre_eV": -2.67, "lower_mark_eV": -4.1, "upper_mark_eV": -0.9}, "Gd 4f": {"electrons_per_atom": 7.0, "centre_eV": -1.98, "lower_mark_eV": -2.4, "upper_mark_eV": -1.4}, "Mo 4d": {"electrons_per_atom": 3.4, "centre_eV": -3.51, "lower_mark_eV": -4.2, "upper_mark_eV": -2.5}, "O 2p": {"electrons_per_atom": 4.7, "centre_eV": -1.8, "lower_mark_eV": -3.9, "upper_mark_eV": -0.3}}, "shares_within_0.3_eV_of_the_valence_band_top_percent": {"O 2p": 97, "Gd 4f": 1, "Gd 5d": 1, "the rest": 2}, "shares_within_0.3_eV_of_the_conduction_band_bottom_percent": {"Mo 4d": 50, "O 2p": 26, "Gd 5d": 16, "Gd 4f": 4, "the rest": 4}, "shares_of_the_highest_filled_state_percent": {"O 2p": 97, "Gd 4f": 1, "the rest": 1}, "shares_of_the_lowest_empty_state_percent": {"Mo 4d": 52, "O 2p": 21, "Gd 5d": 21, "Gd 4f": 2, "the rest": 4}}, "ground_state": {"method": "r²SCAN", "program": "our DFT code", "energy_above_hull_meV_per_atom": 10, "magnetic_order": "antiferromagnetic", "kind_of_order_is_decided_in_this_method": false}, "notes_on_the_results": {"notes": ["The remaining notes are on the crystal's structure and ground state.", "The crystal lies 10 meV per atom above another structure of this formula, a measured one (COD 4002087) in space group C2/c.", "The magnetic order is undecided, since the lowest states are too close to rank with confidence."]}, "run_times": {"this_property": ["Our DFT code, r²SCAN single point with density of states (34 atoms, 48 k-points, 384-point k-mesh for the density of states, spin-polarised): 18 min on 16 vCPUs (AMD EPYC)."]}}